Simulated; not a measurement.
{"formula": "NbGaAl", "space_group": "Cmcm", "property": "orbital make-up of the electronic states", "method": {"name": "r²SCAN, with Löwdin's projections of the states", "program": "our DFT code", "known_error": "In our tests on 61 crystals, our DFT code and VASP agreed within 0.05 eV on a centre and 1 point on a share nine times in ten, but another choice of orbitals often changes a share by 10 to 60% of itself, and typically moves a centre by 0.1 eV, or by 0.3 for an early metal's d and 0.7 for a metal's p."}, "notes": ["Our DFT code projects the states on free atoms' orbitals, made orthogonal by Löwdin's method, and our own script averages over energy, so counts and shares are approximate.", "A shell's centre is the mean energy of the middle 80% of its filled states, over all its element's atoms, and its marks are the means around their 10% and 90% points. Its count includes its share of the bonds, so a formally empty shell has one too.", "Energies are from the Fermi level, and states are counted down to −17 eV. A shell may have gaps between its marks, so its centre is a mean and needn't be a level. Weight in a distant band can pull a mark far out, and the centre too.", "Densities of states are of both spins, and are converged to about 5%, except beside narrow peaks and in dips. Those at the Fermi level are averaged over about 0.1 eV, so beside a steep edge they take in its tail.", "The rest of the states lies in shells that aren't named, such as most elements' outer s, or in no orbital, as between the atoms. Most metals' empty p shells aren't projected on, so their neighbours' counts and shares take in part of that weight."], "structure": {"cell": {"a": 3.851, "b": 13.502, "c": 3.744}, "sites": [["Nb", "4c", 0, 0.0889, 0.25], ["Ga", "4c", 0, 0.4259, 0.25], ["Al", "4c", 0, 0.7503, 0.25]], "relaxed_in": "r²SCAN", "starting_structure": "a calculated one from the Alexandria database"}, "values": {"filled_shells": {"Nb 4d": {"electrons_per_atom": 4.4, "centre_eV": -2.12, "lower_mark_eV": -5.6, "upper_mark_eV": -0.6}, "Ga 4s": {"electrons_per_atom": 1.0, "centre_eV": -6.7, "lower_mark_eV": -9.3, "upper_mark_eV": -2.5}, "Ga 4p": {"electrons_per_atom": 2.1, "centre_eV": -3.35, "lower_mark_eV": -7.5, "upper_mark_eV": -1.0}, "Al 3p": {"electrons_per_atom": 2.1, "centre_eV": -3.41, "lower_mark_eV": -7.9, "upper_mark_eV": -0.9}}, "states_at_the_fermi_level_per_eV_per_atom": 0.32, "mean_states_per_eV_per_atom_in_ranges_from_the_fermi_level": {"−1.5 to 0 eV": 0.62, "−0.3 to 0 eV": 0.34, "0 to 0.3 eV": 0.31, "0 to 1.5 eV": 0.35}, "shares_at_the_fermi_level_percent": {"Nb 4d": 70, "Al 3p": 13, "Ga 4p": 10, "Ga 4s": 1, "the rest": 5}, "states_at_the_fermi_level_per_eV_per_atom_of_its_element": {"Nb 4d": 0.68, "Ga 4s": 0.013, "Ga 4p": 0.094, "Al 3p": 0.13}}, "ground_state": {"method": "r²SCAN", "program": "our DFT code", "energy_above_hull_meV_per_atom": 74, "magnetic_order": "none"}, "notes_on_the_results": {"notes": ["Within 1.5 eV of the Fermi level the density of states, per eV and atom and averaged over about 0.1 eV, is highest (1.00) at −1.45 eV. It stays above half of that from −2.53 to −0.63 eV, which reaches beyond those 1.5 eV. Within 1.5 eV of the Fermi level it is lowest (0.26) at +1.15 eV."]}, "run_times": {"this_property": ["Our DFT code, r²SCAN single point with density of states (6 atoms, 10×10×10 k-mesh, 18×18×18 k-mesh for the density of states): 22 s on 16 vCPUs (AMD EPYC)."]}}